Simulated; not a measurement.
{"material": "amorphous SiO₂/largely crystalline HfO₂ with an oxide layer of 75% Mo and 25% P", "family": "dipole layers between amorphous silica and largely crystalline hafnia", "design": {"dopant": "Mo", "codopant": "P", "share": 25}, "added_cations_1e14_per_cm2": {"Mo": 5.44, "P": 1.81}, "method": "Learned potentials made this structure. NEP89 quenched the two films, and PET-MAD relaxed them, and then, with every mass set to 25 u, melted the middle of the stack at 5000 K, held it at 3200 K for 4.5 ps, cooled it to 1400 K in 9 ps and then to 100 K, and relaxed it. r²SCAN at 500 eV (PAW, Γ point, dipole correction) then relaxed it for up to 12 steps, towards 0.12 eV/Å. Atoms tagged 0 stayed where the potentials put them, and those tagged 2 moved as one body. The undoped stacks' and crystalline oxides' values were calculated beforehand in the DFT code, with the same PAW files. A threshold shift is the vacuum step of a blank, which is the same stack with a layer of HfO₂, less this stack's. In trials with P alone, no chain of bonds joined the silica to the hafnia in 3 of 16 cells. The shift of such a cell is that of two separate faces with the oxide between them, and not of a bonded gate stack.", "check_against_measurements": "This method missed its check: for six elements, differences between mean shifts were 0.32 V off, where 0.25 was allowed and predicting no change gives 0.44. That supports a large change's direction, and not its size. The other quantities are unchecked. No measured shift was compared for Mo. No measured shift was compared for P.", "limits": "There is no silicon channel, gate metal or fixed charge, and the layer was put at the interface by hand. The potentials have no explicit long-range electrostatics. PET-MAD's energies favour large dipoles more than r²SCAN's do, so it probably exaggerates differences between layers. The slab's free faces can set its gap. The melt's height is fixed by an assumed volume for each oxide, which the added thickness mostly repeats.", "note": "This is one small glass. Its step scatters from glass to glass by 0.6 to 1.2 V, depending on the layer, so only the mean of many is a prediction. A state's shares are as the DFT code divides it among the atoms, and another division would give other shares.", "zero_of_the_shifts": "The blank only adds HfO₂ to HfO₂, which should shift nothing, yet its vacuum step lies 0.26 ± 0.05 V from that of the stack with no layer, for an unknown cause. So the zero of these shifts is unsure by about that much, and those from the blank were mostly more negative than the measured ones. This layer's mean shift is negative from the blank and positive from the stack with no layer, so the calculation doesn't show which way it moves a threshold.", "r2SCAN": {"vacuum_step_hafnia_less_silica_eV": -0.267, "slab_gap_eV": 2.238, "highest_filled_state_shares": {"O": 0.95, "Si": 0.0, "Hf": 0.05, "Mo": 0.0, "P": 0.0}, "lowest_empty_state_shares": {"O": 0.37, "Si": 0.02, "Hf": 0.04, "Mo": 0.57, "P": 0.0}, "threshold_shift_V": -1.321, "largest_force_left_eV_per_angstrom": 0.097, "dopants": {"Mo": {"effective_coordination_number": 3.96, "oxygen_bond_angstrom": 1.783, "share_of_its_oxygens_on_Si": 0.16, "share_of_its_oxygens_on_Hf": 0.52}, "P": {"effective_coordination_number": 3.81, "oxygen_bond_angstrom": 1.542, "share_of_its_oxygens_on_Si": 0.38, "share_of_its_oxygens_on_Hf": 0.5}}, "Si_O_Si_bridges": 44, "oxygens_on_one_Si": 8, "O_O_bonds": 0}, "structure_from_the_learned_potentials": {"cell_angstrom": [10.5, 10.5, 31.0], "elements": "O Si O O Si O O O O O O O Si Si O O Si Si O O Si O O O O O O Si Si O Si Si O Si Si Si O Si O O O Si Si O O O O O Si Si O O Si Si O O O O O O Si O O O O Si O O O O Si O O O O Hf O O Hf O O O O O O O Hf O O O O O O Hf O O O O Hf O O O Hf Hf O O Hf Hf O O O O O O O O Hf O Hf O Hf Hf O Hf O Hf O Hf O Hf Hf O Hf O O Hf O Hf Hf O O Hf O Hf O O O O Mo Mo O O O O O Mo O O O P O Mo P O O Mo O O O O O Mo O O O", "tags": "1110101000100111000001001001111110110001010111110001001000010100101100101222221122111122212121221122121111222111111212221222212121112121222112111111111111111111111111111111111", "positions_angstrom": [[2.022, 5.164, 10.554], [0.879, 8.237, 10.931], [10.397, 1.334, 10.638], [10.174, 3.996, 5.377], [4.876, 1.688, 11.707], [6.128, 1.006, 5.855], [5.513, 1.69, 10.213], [4.032, 7.667, 8.478], [0.287, 7.834, 7.693], [8.171, 8.088, 8.042], [3.34, 1.068, 11.674], [9.475, 1.37, 5.768], [5.433, 10.312, 6.749], [3.01, 4.185, 9.657], [10.0, 8.527, 10.066], [8.574, 10.243, 11.987], [9.619, 8.668, 8.442], [2.504, 10.096, 7.011], [2.319, 4.42, 5.755], [2.261, 8.677, 6.208], [0.765, 8.012, 6.148], [7.102, 6.739, 10.191], [1.303, 0.606, 6.638], [10.314, 9.224, 5.537], [7.906, 7.568, 12.424], [5.412, 8.695, 6.431], [7.575, 3.194, 5.679], [2.049, 5.784, 12.068], [3.066, 9.987, 11.896], [4.475, 4.445, 10.309], [7.51, 6.191, 11.678], [8.847, 1.093, 11.136], [10.204, 3.918, 9.853], [4.936, 7.294, 7.174], [4.797, 4.713, 11.884], [0.596, 2.807, 10.592], [6.409, 2.52, 7.981], [6.594, 1.3, 9.042], [6.242, 6.45, 7.621], [2.101, 2.811, 9.946], [8.523, 5.543, 8.601], [8.167, 9.05, 13.054], [10.264, 0.127, 6.422], [7.998, 1.05, 9.762], [1.652, 3.153, 15.973], [1.496, 9.572, 11.667], [8.716, 5.028, 11.828], [6.202, 5.42, 12.226], [9.132, 2.937, 6.085], [0.816, 5.0, 6.009], [6.099, 10.469, 8.232], [1.935, 7.693, 9.848], [6.217, 2.586, 6.356], [9.75, 4.507, 8.474], [0.995, 7.046, 12.044], [9.269, 3.171, 7.689], [0.504, 5.069, 7.607], [4.152, 6.164, 6.298], [0.719, 6.55, 5.445], [3.909, 9.138, 10.768], [3.755, 4.588, 6.528], [3.66, 5.778, 12.405], [2.544, 9.824, 8.603], [3.454, 4.271, 8.092], [9.4, 8.865, 14.087], [7.463, 6.754, 8.614], [4.79, 3.168, 12.423], [8.432, 2.483, 11.964], [3.888, 0.28, 6.608], [4.923, 3.544, 6.029], [3.176, 8.598, 9.429], [9.679, 10.195, 7.885], [6.832, 0.668, 21.586], [2.751, 2.429, 23.603], [0.026, 2.421, 23.798], [4.156, 7.67, 24.093], [2.784, 0.672, 25.554], [8.035, 0.673, 25.555], [5.143, 7.385, 20.489], [1.121, 9.218, 19.532], [0.019, 5.917, 23.802], [8.029, 4.172, 25.569], [3.595, 0.144, 19.103], [1.518, 5.021, 13.415], [4.01, 8.083, 18.659], [5.696, 7.018, 16.67], [9.402, 4.168, 24.094], [2.78, 4.169, 25.564], [0.345, 0.666, 25.613], [9.129, 7.72, 22.024], [2.743, 5.915, 23.606], [2.954, 5.735, 15.783], [7.993, 5.915, 23.608], [5.034, 4.201, 19.946], [8.002, 2.431, 23.608], [0.026, 9.416, 23.794], [5.864, 9.354, 19.965], [3.785, 7.495, 21.908], [1.493, 2.42, 25.186], [8.032, 7.668, 25.559], [0.876, 6.232, 20.68], [5.591, 7.675, 25.623], [9.287, 9.497, 15.91], [8.163, 2.333, 21.378], [8.853, 4.246, 21.974], [9.071, 5.852, 19.746], [4.156, 4.172, 24.093], [6.744, 2.423, 25.19], [5.272, 9.42, 23.801], [6.213, 5.526, 20.879], [8.917, 9.079, 19.797], [9.516, 2.684, 17.024], [7.965, 5.984, 17.258], [1.45, 3.964, 21.247], [3.944, 4.149, 21.933], [0.341, 7.669, 25.618], [8.017, 6.105, 21.576], [5.595, 0.672, 25.616], [9.407, 7.666, 24.09], [5.588, 4.172, 25.622], [7.761, 9.352, 21.481], [4.161, 0.674, 24.089], [2.78, 7.668, 25.561], [6.739, 5.921, 25.193], [5.277, 2.424, 23.8], [5.813, 8.918, 17.702], [5.269, 5.923, 23.807], [10.37, 0.322, 19.988], [2.75, 9.419, 23.605], [2.604, 5.789, 21.533], [8.924, 7.571, 18.395], [3.782, 5.813, 19.911], [1.492, 9.416, 25.186], [9.285, 0.575, 21.774], [8.002, 9.419, 23.606], [2.701, 2.3, 21.496], [0.338, 4.167, 25.62], [9.412, 0.668, 24.088], [6.742, 9.42, 25.188], [4.121, 0.856, 21.894], [0.801, 4.488, 18.501], [1.488, 5.916, 25.19], [1.309, 1.054, 21.046], [5.285, 0.891, 20.272], [7.765, 8.85, 17.193], [6.66, 7.204, 18.86], [4.87, 1.318, 14.911], [6.988, 3.031, 17.262], [2.624, 9.312, 18.533], [1.552, 4.964, 15.268], [8.07, 0.689, 16.065], [10.228, 8.32, 17.176], [6.918, 9.471, 14.011], [9.804, 2.913, 20.152], [6.635, 7.734, 21.807], [0.076, 4.612, 20.019], [3.919, 2.522, 19.845], [3.643, 9.622, 13.394], [0.908, 1.216, 18.323], [6.494, 6.143, 17.614], [8.559, 1.145, 19.084], [7.549, 1.491, 17.574], [9.248, 3.712, 12.588], [6.501, 2.743, 20.273], [5.727, 0.631, 12.573], [0.517, 1.946, 16.755], [9.199, 3.819, 14.043], [0.233, 3.376, 12.11], [0.19, 0.536, 15.722], [0.27, 5.856, 15.887], [6.037, 0.56, 18.068], [5.174, 10.294, 14.282], [2.315, 9.577, 16.896], [5.725, 4.951, 18.153], [5.084, 9.436, 15.89]]}, "structure_after_r2SCAN": {"cell_angstrom": [10.5, 10.5, 31.0], "elements": "O Si O O Si O O O O O O O Si Si O O Si Si O O Si O O O O O O Si Si O Si Si O Si Si Si O Si O O O Si Si O O O O O Si Si O O Si Si O O O O O O Si O O O O Si O O O O Si O O O O Hf O O Hf O O O O O O O Hf O O O O O O Hf O O O O Hf O O O Hf Hf O O Hf Hf O O O O O O O O Hf O Hf O Hf Hf O Hf O Hf O Hf O Hf Hf O Hf O O Hf O Hf Hf O O Hf O Hf O O O O Mo Mo O O O O O Mo O O O P O Mo P O O Mo O O O O O Mo O O O", "tags": "1110101000100111000001001001111110110001010111110001001000010100101100101222221122111122212121221122121111222111111212221222212121112121222112111111111111111111111111111111111", "positions_angstrom": [[2.007, 5.203, 10.573], [0.897, 8.286, 10.935], [10.401, 1.366, 10.648], [10.174, 3.996, 5.377], [4.916, 1.721, 11.708], [6.128, 1.006, 5.855], [5.53, 1.728, 10.206], [4.032, 7.667, 8.478], [0.287, 7.834, 7.693], [8.171, 8.088, 8.042], [3.38, 1.109, 11.66], [9.475, 1.37, 5.768], [5.433, 10.312, 6.749], [2.998, 4.228, 9.666], [10.017, 8.552, 10.062], [8.592, 10.277, 11.974], [9.619, 8.668, 8.442], [2.504, 10.096, 7.011], [2.319, 4.42, 5.755], [2.261, 8.677, 6.208], [0.765, 8.012, 6.148], [7.097, 6.773, 10.182], [1.303, 0.606, 6.638], [10.314, 9.224, 5.537], [7.9, 7.614, 12.407], [5.412, 8.695, 6.431], [7.575, 3.194, 5.679], [2.029, 5.826, 12.092], [3.109, 10.03, 11.894], [4.457, 4.506, 10.316], [7.497, 6.237, 11.674], [8.846, 1.124, 11.12], [10.206, 3.94, 9.856], [4.936, 7.294, 7.174], [4.787, 4.757, 11.894], [0.592, 2.84, 10.616], [6.409, 2.52, 7.981], [6.594, 1.3, 9.042], [6.242, 6.45, 7.621], [2.1, 2.855, 9.978], [8.523, 5.543, 8.601], [8.193, 9.086, 13.044], [10.264, 0.127, 6.422], [8.007, 1.051, 9.741], [1.575, 3.184, 15.922], [1.538, 9.616, 11.659], [8.692, 5.066, 11.795], [6.182, 5.487, 12.22], [9.132, 2.937, 6.085], [0.816, 5.0, 6.009], [6.099, 10.469, 8.232], [1.958, 7.716, 9.869], [6.217, 2.586, 6.356], [9.75, 4.507, 8.474], [0.989, 7.099, 12.05], [9.269, 3.171, 7.689], [0.504, 5.069, 7.607], [4.152, 6.164, 6.298], [0.719, 6.55, 5.445], [3.946, 9.174, 10.759], [3.755, 4.588, 6.528], [3.64, 5.801, 12.427], [2.544, 9.824, 8.603], [3.454, 4.271, 8.092], [9.445, 8.894, 14.047], [7.463, 6.754, 8.614], [4.822, 3.206, 12.407], [8.4, 2.527, 11.908], [3.888, 0.28, 6.608], [4.923, 3.544, 6.029], [3.198, 8.615, 9.437], [9.679, 10.195, 7.885], [6.765, 0.702, 21.582], [2.666, 2.465, 23.617], [-0.06, 2.457, 23.812], [4.07, 7.706, 24.107], [2.698, 0.708, 25.568], [7.95, 0.709, 25.569], [5.044, 7.44, 20.499], [1.026, 9.294, 19.458], [-0.066, 5.953, 23.816], [7.944, 4.208, 25.583], [3.509, 0.213, 19.124], [1.477, 5.084, 13.436], [3.92, 8.148, 18.648], [5.648, 7.077, 16.685], [9.317, 4.204, 24.108], [2.694, 4.205, 25.578], [0.259, 0.702, 25.627], [9.051, 7.746, 22.027], [2.657, 5.951, 23.62], [2.773, 5.847, 15.883], [7.907, 5.951, 23.622], [4.962, 4.254, 19.954], [7.917, 2.467, 23.622], [-0.06, 9.452, 23.808], [5.779, 9.41, 19.947], [3.706, 7.521, 21.924], [1.408, 2.456, 25.2], [7.947, 7.704, 25.573], [0.793, 6.241, 20.662], [5.505, 7.711, 25.637], [9.187, 9.523, 15.874], [8.081, 2.375, 21.413], [8.792, 4.293, 21.976], [8.979, 5.872, 19.764], [4.07, 4.208, 24.107], [6.659, 2.459, 25.204], [5.186, 9.456, 23.816], [6.113, 5.584, 20.896], [8.853, 9.122, 19.8], [9.421, 2.707, 16.975], [7.91, 6.053, 17.273], [1.36, 3.993, 21.27], [3.869, 4.197, 21.934], [0.255, 7.705, 25.632], [7.919, 6.147, 21.597], [5.51, 0.708, 25.63], [9.322, 7.702, 24.104], [5.503, 4.208, 25.636], [7.707, 9.39, 21.497], [4.076, 0.71, 24.104], [2.695, 7.704, 25.575], [6.654, 5.957, 25.208], [5.191, 2.46, 23.815], [5.755, 8.972, 17.725], [5.183, 5.959, 23.821], [10.306, 0.408, 19.998], [2.664, 9.455, 23.619], [2.517, 5.819, 21.541], [8.882, 7.629, 18.401], [3.69, 5.861, 19.912], [1.406, 9.452, 25.2], [9.21, 0.614, 21.778], [7.916, 9.455, 23.62], [2.633, 2.348, 21.51], [0.252, 4.203, 25.634], [9.327, 0.704, 24.102], [6.657, 9.456, 25.202], [4.057, 0.91, 21.904], [0.665, 4.475, 18.522], [1.403, 5.952, 25.204], [1.257, 1.085, 21.058], [5.214, 0.942, 20.289], [7.706, 8.912, 17.215], [6.601, 7.267, 18.881], [4.958, 1.388, 14.887], [6.905, 3.078, 17.275], [2.557, 9.397, 18.5], [1.442, 5.008, 15.297], [7.979, 0.732, 16.02], [10.155, 8.361, 17.131], [6.978, 9.516, 14.038], [9.738, 2.882, 20.196], [6.555, 7.789, 21.797], [-0.038, 4.626, 20.05], [3.841, 2.575, 19.857], [3.678, 9.683, 13.392], [0.838, 1.319, 18.33], [6.443, 6.208, 17.636], [8.491, 1.159, 19.022], [7.469, 1.53, 17.542], [9.2, 3.747, 12.564], [6.43, 2.796, 20.299], [5.773, 0.658, 12.552], [0.437, 1.989, 16.745], [9.11, 3.845, 14.015], [0.197, 3.416, 12.124], [0.097, 0.551, 15.758], [0.096, 5.802, 15.908], [5.953, 0.608, 18.04], [5.22, 10.35, 14.283], [2.318, 9.704, 16.854], [5.679, 5.016, 18.169], [5.089, 9.496, 15.871]]}, "run_times": ["melt and quench of 2 cells with the learned potential PET-MAD, 64 runs (175 atoms): 2,249 to 5,786 s each on 4 vCPUs (AMD EPYC, Intel Xeon).", "r²SCAN relaxation, 127 runs (175 atoms): 171 to 1,363 s each on 16 vCPUs (AMD EPYC, Intel Xeon).", "HSE06 single point, 3 runs (175 atoms): 626 to 751 s each on 16 vCPUs (AMD EPYC).", "r²SCAN relaxation (175 atoms): 1,046 s on 16 vCPUs (Intel Xeon)."]}